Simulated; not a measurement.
{"formula": "Ti3InH", "space_group": "Pm-3m", "property": "electric field gradients and quadrupole couplings", "method": {"name": "r²SCAN", "program": "dft", "known_error": "In our tests on 74 crystals, none a known magnet or with a U, 83 quadrupole couplings lay typically 10% from the measured ones, but small ones can be far off, and in four salts with nearly degenerate d orbitals Fe's Mössbauer splittings were mostly 1.6 to 3 times too large."}, "notes": ["The gradients are for atoms at rest. Vzz is the tensor's principal value of largest size. A coupling is the size of eQVzz/h, for the isotope's tabulated quadrupole moment Q (Stone, IAEA, INDC(NDS)-0833, 2021).", "Spin–orbit coupling is left out, which can move the gradients at and beside In. In our tests it moved some heavy elements' by next to nothing, and Bi's in Bi₂Se₃ by over half.", "Our tests had no ²H."], "caution": "Some of these results are doubtful; see the notes after them.", "values": {"sites": {"Ti": {"Vzz_1e21_V_per_m2": -2.79, "asymmetry": 0.24, "Vzz_axis": "along ⟨100⟩ (towards a neighbouring H)", "isotope": "49Ti", "quadrupole_coupling_size_MHz": 16.7, "highest_NQR_line_MHz": 3.55}, "In": {"Vzz_1e21_V_per_m2": 0.14, "asymmetry": 0.0, "isotope": "115In", "quadrupole_coupling_size_MHz": 2.59, "highest_NQR_line_MHz": 0.431}, "H": {"Vzz_1e21_V_per_m2": 0.26, "asymmetry": 0.0, "isotope": "2H", "quadrupole_coupling_size_MHz": 0.018, "highest_NQR_line_MHz": 0.013}}}, "structure": {"cell": {"a": 4.176}, "sites": [["Ti", "3c", 0, 0.5, 0.5], ["In", "1a", 0, 0, 0], ["H", "1b", 0.5, 0.5, 0.5]], "relaxed_in": "r²SCAN", "starting_structure": "a calculated one, made by putting other elements into a structure from the Materials Project or the Crystallography Open Database and relaxing it with the learned potential PET-OMat"}, "ground_state": {"method": "r²SCAN", "program": "dft", "energy_above_hull_meV_per_atom": 0, "magnetic_order": "antiferromagnetic"}, "notes_on_the_results": {"notes": ["At In and H, a coarser mesh of k-points may change the gradient by up to a quarter, or by 0.04 × 10²¹ V/m² where it is small.", "The gradients are those of the magnetic state, whose order, uneven filling of the orbitals or slight distortion can give a site a gradient or an asymmetry that the structure's symmetry forbids. Where it makes a site's atoms differ, the largest is given. Vzz runs from −2.79 to −1.80 at Ti. An NQR line leaves out the hyperfine field of that order, which would split it.", "The remaining notes are on the crystal's structure and ground state.", "DFT often gives a metal weak moments that the real one lacks, so this one's may not be real.", "In its magnetic order, a distortion strains the crystal by up to 2.4%, which is averaged out in the structure that is given."]}, "run_times": {"this_property": ["r²SCAN single point with electric field gradients, 2 runs (10 atoms, spin-polarised): 29 s (1,280 k-points) and 75 s (2,700 k-points) on 16 vCPUs (Intel Xeon)."]}}